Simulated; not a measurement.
{"formula": "Ca2Bi", "space_group": "I4/mmm", "property": "refractive index and optical absorption", "method": {"name": "r²SCAN+rVV10 by independent particles, moved to HSE06's gap, without excitons, local fields, phonons or spin–orbit coupling", "program": "dft", "known_error": "In our tests on 54 crystals with direct gaps over 1.2 eV, it missed the refractive index measured below the gap by 3% on average, while Abbe numbers were about a quarter too high, and absorption near the edge was often only half the measured."}, "notes": ["Coordinates of k are in the reciprocal axes of the conventional cell.", "The remaining notes are on the crystal's structure and ground state.", "The ground state's two gaps alone don't show whether spin–orbit coupling has inverted the bands.", "Without spin–orbit coupling, the gap in r²SCAN+rVV10 of a compound of Pb, Bi or Po can be far wider than the real one, as it is in PbTe and Bi₂Te₃."], "caution": "Some of these results are doubtful; see the notes after them.", "structure": {"cell": {"a": 4.813, "c": 16.887}, "sites": [["Ca", "4c", 0, 0.5, 0], ["Ca", "4e", 0, 0, 0.174], ["Bi", "4e", 0, 0, 0.3635]], "relaxed_in": "r²SCAN+rVV10", "starting_structure": "a calculated one from the Materials Project"}, "values": {"refractive_index_at_long_wavelengths": 3.35, "electronic_permittivity": 11.2, "refractive_index_at_589_nm": 3.43, "refractive_index_at_589_nm_by_polarisation": {"across c": 3.81, "along c": 2.66}, "birefringence_at_long_wavelengths": 0.26, "birefringence_at_589_nm": 1.152, "abbe_number": null, "onset_of_direct_absorption_at_1_per_μm_eV": 0.71, "onset_above_band_gap_eV": 0.25, "onset_of_direct_absorption_at_10_per_μm_eV": 1.73, "direct_absorption_at_589_nm_per_μm": 23, "efficiency_of_an_ideal_solar_cell_0.5_μm_thick_by_direct_absorption_percent": 11.2}, "ground_state": {"method": "r²SCAN+rVV10", "program": "dft", "energy_above_hull_meV_per_atom": 0, "magnetic_order": "none"}, "notes_on_the_results": {"notes": ["Every transition is moved up by 0.42 eV, which makes the least direct gap 0.69 eV, as in HSE06. The band gap in HSE06 is 0.46 eV, and without phonons nothing is absorbed between the two.", "The transition across r²SCAN+rVV10's least direct gap, at the zone-boundary point k = (0.5, 0.5, 0.5), is weak: its Kane energy 2|p|²/m is 0.04 eV, as a mean over polarisations (0.00 across c and 0.13 along c). The first transition at that point whose mean Kane energy is 1 eV or more lies 2.27 eV higher.", "Some polarisation reaches 1 per μm at 0.69 eV, and at 1.07 eV all of them do, a spread of 0.37 eV. By axis, it is first reached at 1.07 eV across c and 0.69 eV along c.", "Up to 8 eV, the mean ε₂, smoothed, has peaks of 7.1 at 2.0 eV and 21 at 3.4 eV.", "Light of 589 nm lies above the direct gap, so the index there is the real part of a complex one, which we haven't tested and which can change fast with the wavelength. The mean index doesn't rise from 656 nm to 486, where it is 3.81 and 3.42, so it has no Abbe number.", "Sunlight (AM1.5G) offers 66.8 mA/cm² above the band gap of 0.46 eV, of which a film 500 nm thick on a mirror, with no reflection at its front, absorbs 58.7. With only the radiative loss of a perfect absorber with that gap, a film's efficiency would be 11.2%. That is as uncertain as the absorption near the edge.", "The shift exceeds the gap that it corrects, so the strength of the absorption near the edge is uncertain. If p, d or f levels of Bi form a band edge, spin–orbit coupling mixes them, which can brighten a weak or forbidden transition, though not one that parity forbids, and can shrink the spread between polarisations.", "Spin–orbit coupling may invert these bands, which would make this spectrum's edge false.", "The onsets share the error of HSE06's gap. In our tests on 27 semiconductors to which it gave under 1 eV, HSE06 missed the measured gap by 0.2 eV on average."]}, "run_times": {"this_property": ["HSE06 single point with band energies, 2 runs (6 atoms, 72 k-points): 32 s (bands at 3 k-points) and 33 s (bands at 2 k-points) on 16 vCPUs.", "r²SCAN+rVV10 single point with independent-particle optics, 2 runs (6 atoms, 200 k-points): 8 s (1 k-point for the optics, 29 empty bands) and 72 s (55 empty bands) on 4 vCPUs (AMD EPYC).", "Together these used 23 vCPU-minutes."]}}